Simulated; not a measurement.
{"series": "Ions by the loss of H from WHFₙ, in the gas", "what_changes": "the number of F ligands, n", "about": "These values are gathered from the members' own records, and the series may have further members that aren't given here. A pair of members is compared in the methods that have both. The methods disagree on it if two put it in opposite orders, each by more than any stated margin, and it's otherwise too close to tell if one is within that margin. Signs are counted likewise. A percentage is null where the mean size is within the margin. Agreement between methods doesn't show that they're right.", "quantities": [{"quantity": "the threshold at 0 K of dissociative attachment, with the electron on what is lost, in eV", "methods_and_checks": ["A threshold is the least energy that an electron has to bring for the parts at rest, with no barrier or resonance calculated, and a negative one means that the step gives out energy. Single points in PySCF, in a triple-zeta basis with diffuse functions (quadruple zeta for CCSD(T)), on ωB97X-D3(BJ) structures, with a shared spin–orbit shift and, unless the value is vertical, zero-point energy. A member may never have been made. Each ion has the lowest form that any start reached. Other isomers weren't searched for, and may lie lower. Thresholds of attachment aren't checked against measurements."], "members": [{"member": "e⁻ + WH → W + H⁻", "note": "The quintet of W lies too close to its septet to be sure of its spin.", "ωB97M-V": 2.11, "PBE0-D3(BJ)": 2.17, "r²SCAN-D4": 2.12, "B2GP-PLYP-D3(BJ)": 2.34, "CCSD(T)": 2.08}, {"member": "e⁻ + WHF → WF + H⁻", "ωB97M-V": 2.36, "PBE0-D3(BJ)": 2.41, "r²SCAN-D4": 2.37, "B2GP-PLYP-D3(BJ)": 2.56, "CCSD(T)": 2.34}, {"member": "e⁻ + WHF2 → WF2 + H⁻", "note": "The methods disagree on the spin of WF2: the singlet is lower in r²SCAN-D4, by up to 0.13 eV. The relaxed WF2 is taken as the triplet in every method. The methods disagree on the spin of WF2: the quintet is lower in r²SCAN-D4, by up to 0.09 eV. The relaxed WF2 is taken as the triplet in every method. Its own record has more doubts.", "ωB97M-V": 1.64, "PBE0-D3(BJ)": 2.14, "r²SCAN-D4": 2.25, "B2GP-PLYP-D3(BJ)": 1.93, "CCSD(T)": 1.79}, {"member": "e⁻ + WHF3 → WF3 + H⁻", "note": "The doublet of WF3 lies too close to its quartet to be sure of its spin.", "ωB97M-V": 2.14, "PBE0-D3(BJ)": 2.16, "r²SCAN-D4": 2.18, "B2GP-PLYP-D3(BJ)": 2.3, "CCSD(T)": 2.11}, {"member": "e⁻ + WHF4 → WF4 + H⁻", "ωB97M-V": 1.52, "PBE0-D3(BJ)": 1.78, "r²SCAN-D4": 1.75, "B2GP-PLYP-D3(BJ)": 1.75, "CCSD(T)": 1.54}, {"member": "e⁻ + WHF5 → WF5 + H⁻", "ωB97M-V": 1.15, "PBE0-D3(BJ)": 1.38, "r²SCAN-D4": 1.56, "B2GP-PLYP-D3(BJ)": 1.44, "CCSD(T)": 1.27}], "agreement": {"margin": 0.05, "all methods": {"on_each_member's_sign": {"agree": 6, "disagree": 0}, "on_each_pair's_order": {"agree": 12, "disagree": 2, "too_close_to_tell": 1}}, "PBE0-D3(BJ) against ωB97M-V": {"on_each_member's_sign": {"agree": 6, "disagree": 0}, "on_each_pair's_order": {"agree": 12, "disagree": 0, "too_close_to_tell": 3}, "mean_difference": 0.187, "mean_absolute_difference_as_percent_of_the_mean_size": 10.3, "mean_absolute_difference_in_changes_between_members_as_percent_of_their_mean_size": 38.2}, "r²SCAN-D4 against ωB97M-V": {"on_each_member's_sign": {"agree": 6, "disagree": 0}, "on_each_pair's_order": {"agree": 12, "disagree": 2, "too_close_to_tell": 1}, "mean_difference": 0.218, "mean_absolute_difference_as_percent_of_the_mean_size": 12.0, "mean_absolute_difference_in_changes_between_members_as_percent_of_their_mean_size": 52.4}, "B2GP-PLYP-D3(BJ) against ωB97M-V": {"on_each_member's_sign": {"agree": 6, "disagree": 0}, "on_each_pair's_order": {"agree": 14, "disagree": 0, "too_close_to_tell": 1}, "mean_difference": 0.233, "mean_absolute_difference_as_percent_of_the_mean_size": 12.8, "mean_absolute_difference_in_changes_between_members_as_percent_of_their_mean_size": 11.0}, "CCSD(T) against ωB97M-V": {"on_each_member's_sign": {"agree": 6, "disagree": 0}, "on_each_pair's_order": {"agree": 14, "disagree": 0, "too_close_to_tell": 1}, "mean_difference": 0.035, "mean_absolute_difference_as_percent_of_the_mean_size": 3.4, "mean_absolute_difference_in_changes_between_members_as_percent_of_their_mean_size": 16.6}}}, {"quantity": "the threshold at 0 K of dissociative ionisation, in eV", "methods_and_checks": ["A threshold is the least energy that an electron has to bring for the parts at rest, with no barrier or resonance calculated, and a negative one means that the step gives out energy. Single points in PySCF, in a triple-zeta basis with diffuse functions (quadruple zeta for CCSD(T)), on ωB97X-D3(BJ) structures, with a shared spin–orbit shift and, unless the value is vertical, zero-point energy. A member may never have been made. Each ion has the lowest form that any start reached. Other isomers weren't searched for, and may lie lower. The check that follows covers only the members that are marked as within it. On 16 measured thresholds of dissociative ionisation (of halomethanes, three hydrides and three carbonyls), ωB97M-V is off by a mean of 0.25 eV (2.1%), which passes the limit of 3% that was set beforehand, as do its trends."], "members": [{"member": "e⁻ + WH → W⁺ + H + 2 e⁻", "note": "The spin–orbit shift, which is only rough for a transition metal's ions, is 0.26 eV for this value.", "ωB97M-V": 10.45, "PBE0-D3(BJ)": 10.57, "r²SCAN-D4": 10.72, "B2GP-PLYP-D3(BJ)": 10.38, "CCSD(T)": 10.44}, {"member": "e⁻ + WHF → WF⁺ + H + 2 e⁻", "ωB97M-V": 11.1, "PBE0-D3(BJ)": 11.07, "r²SCAN-D4": 11.15, "B2GP-PLYP-D3(BJ)": 11.0, "CCSD(T)": 11.06}, {"member": "e⁻ + WHF2 → WF2⁺ + H + 2 e⁻", "note": "The doublet of WHF2 lies too close to its quartet to be sure of its spin.", "ωB97M-V": 11.16, "PBE0-D3(BJ)": 11.08, "r²SCAN-D4": 11.06, "B2GP-PLYP-D3(BJ)": 11.0, "CCSD(T)": 11.05}, {"member": "e⁻ + WHF3 → WF3⁺ + H + 2 e⁻", "note": "The methods disagree on the spin of WF3⁺: the triplet is lower in PBE0-D3(BJ) and B2GP-PLYP-D3(BJ), by up to 0.09 eV. The relaxed WF3⁺ is taken as the singlet in every method. In ωB97M-V, WF3⁺ is a mixture of spins (⟨S²⟩ is 0.47, against 0.00 for a pure singlet), and no energy is corrected for that.", "ωB97M-V": 11.28, "PBE0-D3(BJ)": 11.27, "r²SCAN-D4": 11.13, "B2GP-PLYP-D3(BJ)": 11.23, "CCSD(T)": 11.34}, {"member": "e⁻ + WHF4 → WF4⁺ + H + 2 e⁻", "ωB97M-V": 11.34, "PBE0-D3(BJ)": 11.17, "r²SCAN-D4": 11.12, "B2GP-PLYP-D3(BJ)": 11.22, "CCSD(T)": 11.36}, {"member": "e⁻ + WHF5 → WF5⁺ + H + 2 e⁻", "ωB97M-V": 11.09, "PBE0-D3(BJ)": 10.97, "r²SCAN-D4": 10.94, "B2GP-PLYP-D3(BJ)": 10.94, "CCSD(T)": 11.1}], "agreement": {"margin": 0.05, "all methods": {"on_each_member's_sign": {"agree": 6, "disagree": 0}, "on_each_pair's_order": {"agree": 9, "disagree": 2, "too_close_to_tell": 4}}, "PBE0-D3(BJ) against ωB97M-V": {"on_each_member's_sign": {"agree": 6, "disagree": 0}, "on_each_pair's_order": {"agree": 12, "disagree": 1, "too_close_to_tell": 2}, "mean_difference": -0.0483, "mean_absolute_difference_as_percent_of_the_mean_size": 0.8, "mean_absolute_difference_in_changes_between_members_as_percent_of_their_mean_size": 36.0}, "r²SCAN-D4 against ωB97M-V": {"on_each_member's_sign": {"agree": 6, "disagree": 0}, "on_each_pair's_order": {"agree": 10, "disagree": 1, "too_close_to_tell": 4}, "mean_difference": -0.05, "mean_absolute_difference_as_percent_of_the_mean_size": 1.4, "mean_absolute_difference_in_changes_between_members_as_percent_of_their_mean_size": 61.0}, "B2GP-PLYP-D3(BJ) against ωB97M-V": {"on_each_member's_sign": {"agree": 6, "disagree": 0}, "on_each_pair's_order": {"agree": 12, "disagree": 0, "too_close_to_tell": 3}, "mean_difference": -0.108, "mean_absolute_difference_as_percent_of_the_mean_size": 1.0, "mean_absolute_difference_in_changes_between_members_as_percent_of_their_mean_size": 15.9}, "CCSD(T) against ωB97M-V": {"on_each_member's_sign": {"agree": 6, "disagree": 0}, "on_each_pair's_order": {"agree": 11, "disagree": 0, "too_close_to_tell": 4}, "mean_difference": -0.0117, "mean_absolute_difference_as_percent_of_the_mean_size": 0.4, "mean_absolute_difference_in_changes_between_members_as_percent_of_their_mean_size": 20.7}}}, {"quantity": "the threshold at 0 K of dissociative attachment, with the electron on what remains, in eV", "methods_and_checks": ["A threshold is the least energy that an electron has to bring for the parts at rest, with no barrier or resonance calculated, and a negative one means that the step gives out energy. Single points in PySCF, in a triple-zeta basis with diffuse functions (quadruple zeta for CCSD(T)), on ωB97X-D3(BJ) structures, with a shared spin–orbit shift and, unless the value is vertical, zero-point energy. A member may never have been made. Each ion has the lowest form that any start reached. Other isomers weren't searched for, and may lie lower. Thresholds of attachment aren't checked against measurements."], "members": [{"member": "e⁻ + WH → W⁻ + H", "ωB97M-V": 1.81, "PBE0-D3(BJ)": 1.99, "r²SCAN-D4": 2.11, "B2GP-PLYP-D3(BJ)": 1.84, "CCSD(T)": 1.71}, {"member": "e⁻ + WHF → WF⁻ + H", "ωB97M-V": 1.77, "PBE0-D3(BJ)": 1.95, "r²SCAN-D4": 2.08, "B2GP-PLYP-D3(BJ)": 1.83, "CCSD(T)": 1.72}, {"member": "e⁻ + WHF2 → WF2⁻ + H", "note": "The methods disagree on the spin of WF2⁻: the doublet is lower in r²SCAN-D4, by up to 0.04 eV. The relaxed WF2⁻ is taken as the quartet in every method. The doublet of WHF2 lies too close to its quartet to be sure of its spin.", "ωB97M-V": 1.46, "PBE0-D3(BJ)": 1.66, "r²SCAN-D4": 1.86, "B2GP-PLYP-D3(BJ)": 1.47, "CCSD(T)": 1.44}, {"member": "e⁻ + WHF3 → WF3⁻ + H", "ωB97M-V": 1.65, "PBE0-D3(BJ)": 1.66, "r²SCAN-D4": 1.75, "B2GP-PLYP-D3(BJ)": 1.55, "CCSD(T)": 1.52}, {"member": "e⁻ + WHF4 → WF4⁻ + H", "ωB97M-V": 0.24, "PBE0-D3(BJ)": 0.38, "r²SCAN-D4": 0.51, "B2GP-PLYP-D3(BJ)": 0.26, "CCSD(T)": 0.21}, {"member": "e⁻ + WHF5 → WF5⁻ + H", "ωB97M-V": -0.44, "PBE0-D3(BJ)": -0.28, "r²SCAN-D4": 0.11, "B2GP-PLYP-D3(BJ)": -0.33, "CCSD(T)": -0.41}], "agreement": {"margin": 0.05, "all methods": {"on_each_member's_sign": {"agree": 5, "disagree": 1}, "on_each_pair's_order": {"agree": 13, "disagree": 1, "too_close_to_tell": 1}}, "PBE0-D3(BJ) against ωB97M-V": {"on_each_member's_sign": {"agree": 6, "disagree": 0}, "on_each_pair's_order": {"agree": 13, "disagree": 0, "too_close_to_tell": 2}, "mean_difference": 0.145, "mean_absolute_difference_as_percent_of_the_mean_size": 11.8, "mean_absolute_difference_in_changes_between_members_as_percent_of_their_mean_size": 6.8}, "r²SCAN-D4 against ωB97M-V": {"on_each_member's_sign": {"agree": 5, "disagree": 1}, "on_each_pair's_order": {"agree": 13, "disagree": 1, "too_close_to_tell": 1}, "mean_difference": 0.322, "mean_absolute_difference_as_percent_of_the_mean_size": 26.2, "mean_absolute_difference_in_changes_between_members_as_percent_of_their_mean_size": 16.5}, "B2GP-PLYP-D3(BJ) against ωB97M-V": {"on_each_member's_sign": {"agree": 6, "disagree": 0}, "on_each_pair's_order": {"agree": 14, "disagree": 0, "too_close_to_tell": 1}, "mean_difference": 0.0217, "mean_absolute_difference_as_percent_of_the_mean_size": 4.5, "mean_absolute_difference_in_changes_between_members_as_percent_of_their_mean_size": 7.5}, "CCSD(T) against ωB97M-V": {"on_each_member's_sign": {"agree": 6, "disagree": 0}, "on_each_pair's_order": {"agree": 14, "disagree": 0, "too_close_to_tell": 1}, "mean_difference": -0.05, "mean_absolute_difference_as_percent_of_the_mean_size": 4.9, "mean_absolute_difference_in_changes_between_members_as_percent_of_their_mean_size": 6.6}}}]}